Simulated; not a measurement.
{"formula": "CaYCuZn", "space_group": "F-43m", "property": "optical response and colour of a metal", "method": {"name": "r²SCAN", "program": "dft", "known_error": "In our tests on 21 metals, its reflectance near 633 nm missed the measured one by 4 percentage points in the median, but by 19 to 28 in copper, TiN and AuAl₂, and in an earlier test by 38 in VN."}, "notes": ["The spectrum is that of independent particles, without local fields or spin–orbit coupling. The free electrons' damping isn't calculated, but taken as 0.1 eV. The transitions between bands are smeared by 0.1 eV, and their lifetimes, which would smooth peaks and dips, are left out.", "A reflectance is a flat surface's at normal incidence, and the colour is that of its mirror reflection in daylight. They and ε are means over polarisations. The film is free-standing and has that mean ε, and the sunlight is AM1.5G. The sphere is far smaller than the wavelength, and a value for a range is a mean over photon energy. The dip is the lowest clear local minimum from 390 to 750 nm, and its place is only rough.", "r²SCAN puts the filled d bands of Cu too high, so any transitions from them begin too low, in a true metal by some tenths of an eV.", "The lowest plasmon is taken as the first energy at which ε₁ rises through zero with an ε₂ under 2, or under 5 if that zero is sharp. The strongest peak of energy loss can lie far higher. Over 8 eV ε₁ often grazes zero, so the plasmon can be many eV wide, and another zero could have counted. Its energy hasn't been tested against measurement."], "values": {"unscreened_plasma_energy_of_free_electrons_eV": 4.78, "lowest_plasmon_eV": 11.81, "interband_onset_eV": null, "reflectance_percent": {"450 nm": 39, "550 nm": 33, "633 nm": 45, "650 nm": 50}, "permittivity_at_633_nm": {"ε1": -2.4, "ε2": 5.2}, "dip_in_reflectance": {"wavelength_nm": 570, "reflectance_percent": 32}, "interband_ε2": {"0.5 eV": 85, "0.75 eV": 36, "1 eV": 13, "1.25 eV": 7.7, "1.5 eV": 6.4, "2 eV": 5.0, "3 eV": 9.1, "5 eV": 7.3}, "plasmonic_quality_−ε1/ε2_at_633_nm": 0.46, "colour_CIELAB": {"L*": 66, "a*": 6, "b*": -5, "C*": 8}, "sunlight_absorbed_by_an_opaque_piece_percent": 38, "daylight_through_a_10_nm_film_percent": 51, "absorption_of_a_small_sphere_in_water_um2_per_um3": {"400 to 700 nm": 28, "700 to 1350 nm": 8.2}, "mean_interband_ε2_from_800_to_2500_nm": 24}, "structure": {"cell": {"a": 7.071}, "sites": [["Ca", "4a", 0, 0, 0], ["Y", "4b", 0.5, 0.5, 0.5], ["Cu", "4c", 0.25, 0.25, 0.25], ["Zn", "4d", 0.75, 0.75, 0.75]], "relaxed_in": "r²SCAN", "starting_structure": "a calculated one from the Alexandria database"}, "ground_state": {"method": "r²SCAN", "program": "dft", "energy_above_hull_meV_per_atom": 73, "magnetic_order": "none"}, "notes_on_the_results": {"notes": ["The mean ε₁ first rises through zero at 2.10 eV, but with an ε₂ of 5.8 that is too damped to count as a plasmon. The lowest zero that is sharp, or has little loss, is the plasmon at 11.81 eV.", "Up to 8 eV, the mean ε₂ of the transitions between bands has a local peak of 9.9 at 3.4 eV. It is already over 1 at 0.3 eV, the lowest energy that is looked at, so no onset is given. A clear window, in which it stays under 1 just above the plasmon, is looked for only where the plasmon lies under 5 eV.", "Between 0.5 and 5 eV, a small sphere of it in water absorbs with its most prominent peak at 1.92 eV, where its cross-section for each volume is 39 μm² per μm³ and ε is −3.1 + 5.2i. By 5 eV that cross-section has risen further, to 70. The sphere's plasmon needs ε₁ near −3.5 and a small ε₂."]}, "run_times": {"this_property": ["r²SCAN single point with independent-particle optics (4 atoms, 9×9×9 k-mesh, 63 bands, k·p interpolation between the k-points): 38 s on 4 vCPUs (Intel Xeon)."]}}